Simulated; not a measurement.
{"formula": "K2RhOs3O12", "space_group": "R-3m", "property": "relaxed structure and formation energy", "method": {"name": "r²SCAN", "program": "dft", "known_error": "On oxides and halides in our tests, it missed measured formation enthalpies by 0.07 eV per atom and volumes by 1% on average. Its competing phases and elements may have used any of our builds. Put on one zero, their energies agreed within 0.13 meV per atom in nine of ten, but about one magnetic run in fifty ended in another state."}, "notes": ["A learned potential took the relaxation's first steps, and DFT finished it. No distortion of lower symmetry was looked for, except any that an order of spins or orbitals brings, so the crystal may be unstable against one.", "The values with spin–orbit coupling rest on a further run, with no atom moved and the spins started along c. All the others leave it out.", "The hull is built from a list of measured and predicted phases of these elements, in the same method. Most of those were relaxed by a learned potential and then loosely by DFT, which in a few left the potential's cell as it was.", "In our tests the cohesive energies of 22 transition metals missed by 0.4 eV per atom on average, and a compound carries its elements' errors in proportion.", "The states at the Fermi level are averaged over about 0.1 eV.", "A label such as O1 counts that element's sites, in the structure's order.", "The formation energy is relative to bcc K, fcc Rh, hcp Os and O₂ molecules.", "Our list of phases has no other structure of this formula, so none was compared.", "Without a U, r²SCAN can turn an insulating oxide or halide with moments into a metal.", "r²SCAN can give a metal moments that are too large, or that the real one lacks, and can choose the wrong order."], "caution": "Some of these results are doubtful; see the notes after them.", "structure": {"cell": {"a": 7.191, "c": 17.145}, "sites": [["K", "6c", 0, 0, 0.3743], ["Rh", "3a", 0, 0, 0], ["Os", "9d", 0.5, 0, 0.5], ["O", "18h", 0.1271, 0.8729, 0.1862], ["O", "18h", 0.134, 0.866, 0.9376]], "relaxed_in": "r²SCAN", "before_relaxation": {"source": "a calculated one from the Alexandria database", "space_group": "R-3m", "cell": {"a": 7.277, "c": 17.42}, "sites": [["K", "6c", 0, 0, 0.3732], ["Rh", "3a", 0, 0, 0], ["Os", "9d", 0.5, 0, 0.5], ["O", "18h", 0.127, 0.873, 0.1858], ["O", "18h", 0.1344, 0.8656, 0.9378]]}}, "values": {"formation_energy_eV_per_atom": -1.258, "energy_above_hull_meV_per_atom": 52, "cohesive_energy_eV_per_atom": 4.9, "band_gap_eV": 0.0, "states_at_fermi_level_per_eV_per_atom": 0.36, "unenhanced_sommerfeld_coefficient_mJ_per_K2_per_mol_of_atoms": 0.84, "density_g_per_cm3": 6.12, "volume_Å3_per_atom": 14.22, "magnetic_order": "antiferromagnetic", "kind_of_order_is_decided_in_this_method": false, "net_moment_μB_per_formula_unit": 0.0, "formation_energy_with_spin_orbit_eV_per_atom": -1.264, "band_gap_with_spin_orbit_eV": 0.0, "states_at_fermi_level_with_spin_orbit_per_eV_per_atom": 0.4, "dimensions_of_bonding": 3, "is_polar": false, "nearest_neighbours_Å": {"Os–O": 1.83, "Rh–O": 1.98, "K–O": 3.05}, "neighbours": {"K": "18 O (6 at 3.05 to 3.15 and 12 at 3.58 to 3.64 Å)", "Rh": "6 O at 1.98 Å [RhO₆ octahedron, angles 86 to 94°]", "Os": "6 O (2 at 1.83 and 4 at 1.91 Å) [OsO₆ octahedron]", "O1": "2 Os at 1.91 Å (141° apart) and 3 K (1 at 3.15, 1 at 3.58 and 1 at 3.59 Å)", "O2": "1 Os at 1.83 Å, 1 Rh at 1.98 Å (Os–O–Rh 135°) and 1 K at 3.05 Å"}, "shortest_distances_of_other_pairs_Å": {"Rh–Os": 3.53, "Os–Os": 3.6}, "lowest_mixture_of_other_formulas": [{"formula": "KOsO4", "space_group": "I4_1/a", "share_of_atoms": 0.5, "formation_energy_eV_per_atom": -1.404, "structure_is_by_analogy": true}, {"formula": "KOs2O6", "space_group": "P-1", "share_of_atoms": 0.25, "formation_energy_eV_per_atom": -1.335, "structure_is_from": "the Materials Project"}, {"formula": "Rh2OsO6", "space_group": "P4_2/mnm", "share_of_atoms": 0.25, "formation_energy_eV_per_atom": -1.095, "structure_is_from": "Alexandria"}], "energy_above_that_mixture_meV_per_atom": 52}, "notes_on_the_results": {"notes": ["Through its 6 O, Rh shares corners with 6 Os. Through its 6 O, Os shares corners with 2 Rh and 4 Os (Os–O–Os 141°). That count leaves out K.", "The magnetic order is undecided, since the lowest states are too close to rank with confidence."]}, "run_times": {"relaxation_and_ground_state": ["The learned potential PET-MAD, first guess at the structure, which DFT may not use (18 atoms): 14 s on 4 vCPUs (AMD EPYC).", "r²SCAN single point, 4 runs (18 atoms): from 12 s (4×4×4 k-mesh, light settings) to 36 s (50 k-points, spin-polarised) on 4 vCPUs (Intel Xeon), summing to 99 s.", "r²SCAN single point, 8 runs: from 8 s (18 atoms, 432 k-points) to 3.2 min (36 atoms, 216 k-points, spin-polarised) on 16 vCPUs (Intel Xeon), summing to 5.5 min.", "r²SCAN relaxation (18 atoms, 196 k-points, spin-polarised, 6 steps): 31 s on 16 vCPUs (Intel Xeon).", "r²SCAN single point with band energies (36 atoms, 216 k-points, bands at 160 k-points, spin-polarised): 2.6 min on 16 vCPUs (Intel Xeon).", "r²SCAN single point with density of states (36 atoms, 32 k-points, 256-point k-mesh for the density of states, spin-polarised): 70 s on 16 vCPUs (Intel Xeon).", "r²SCAN+SOC single point with density of states (36 atoms, 32 k-points, 256-point k-mesh for the density of states): 4.6 min on 16 vCPUs (Intel Xeon).", "Together these used 3.9 vCPU-hours."]}}